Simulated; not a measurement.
{"formula": "CdF2", "space_group": "Fm-3m", "property": "the electronic permittivity and Born charges in a chosen functional, on the same structure", "method": {"name": "the electrons' response, starting from the crystal as relaxed in r²SCAN", "program": "our DFT code", "settings": {"functional": "pbesol"}, "run_in": "PBEsol", "as_run": ["Our DFT code calculated the response to a field by perturbation theory in PBEsol, on the structure from r²SCAN."], "by_quantity": ["birefringence: PBEsol, on the structure from r²SCAN, of the electrons alone, at long wavelengths; in size", "electronic permittivity: PBEsol, on the structure from r²SCAN", "refractive index: PBEsol, on the structure from r²SCAN, of the electrons alone, at long wavelengths"], "in_general": "Perturbation theory in the chosen functional, with no U, gives the electrons' response to a uniform field, with local fields and exchange and correlation. The structure and magnetic order stay the ground state's, so a difference between functionals is the electrons' alone. Against about 20 crystals' measurements, the mean permittivity in PBEsol was typically 10% high, in r²SCAN 4% high and in HSE06 2% off, more at narrow gaps. Our DFT code, or in a repeat VASP, gives the permittivity and the Born charges, and our own scripts impose the crystal's symmetry and the charges' sum rule, and take square roots for the indices."}, "notes": ["Our DFT code calculated the response to a field by perturbation theory in PBEsol, on the structure from r²SCAN."], "values": {"electronic_permittivity_in_PBEsol": 2.91, "refractive_index_in_PBEsol": 1.707, "birefringence_in_PBEsol": 0}, "structure": {"cell": {"a": 5.388}, "sites": [["Cd", "4a", 0, 0, 0], ["F", "8c", 0.25, 0.25, 0.25]], "relaxed_in": "r²SCAN", "starting_structure": "a measured one from the Crystallography Open Database"}, "notes_on_the_results": {"notes": ["Electronic permittivity ε∞, with the ions held: 2.91. Well below the gap and above the vibrations, the mean gives a refractive index of 1.707.", "Born charges in e, as means over directions: Cd +2.47, F −1.24."]}, "run_times": {"this_calculation": ["Our DFT code, PBEsol single point (3 atoms, 6×6×6 k-mesh): 1 s on 4 vCPUs (Intel Xeon).", "Our DFT code, PBEsol DFPT permittivity and Born charges with their ground state (3 atoms, 6×6×6 k-mesh, 6×6×6 k-mesh for the field's response in a reduced basis): 6 s on 4 vCPUs (Intel Xeon).", "Together these used 28 vCPU-seconds."]}}